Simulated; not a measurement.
{"formula": "PbUS3", "space_group": "Pnma", "property": "relaxed structure and formation energy", "method": {"name": "r²SCAN+rVV10", "program": "dft", "known_error": "On compounds of Pa to Cm in our tests, with or without rVV10, it missed over 50 measured formation enthalpies by 0.07 to 0.08 eV per atom and 147 volumes by 2.2% on average. Its competing phases and elements may have used any of our builds. Put on one zero, their energies agreed within 0.13 meV per atom in nine of ten, but about one magnetic run in fifty ended in another state."}, "notes": ["A learned potential took the relaxation's first steps, and DFT finished it. No distortion of lower symmetry was looked for, except any that an order of spins or orbitals brings, so the crystal may be unstable against one.", "The values with spin–orbit coupling rest on a further run, with no atom moved and the spins started along c. All the others leave it out. With Pa to Cm we haven't tested the coupling's effect on the formation energy against measurement, and it can differ much between functionals and between programs.", "The hull is built from a list of measured and predicted phases of these elements, in the same method. Most of those were relaxed by a learned potential and then loosely by DFT, which in a few left the potential's cell as it was.", "In our tests the cohesive energies of Th to Cm missed by up to 1 eV per atom.", "Without spin–orbit coupling, which lowers free atoms of Tl, Pb, Bi and Po, the cohesive energy is too high.", "The states at the Fermi level are averaged over about 0.1 eV.", "A label such as S1 counts that element's sites, in the structure's order.", "The formation energy is relative to fcc Pb, α-U and orthorhombic S₈.", "Our list of phases has no other structure of this formula, so none was compared.", "A partly filled 5f shell has several states in r²SCAN, and a calculation can end in one that is up to 0.1 eV per atom above the lowest, with another gap and another ranking of the magnetic orders.", "The moments on uranium are the spins alone, without the orbital moment, which opposes the spin and is usually as large or larger. The real moments on uranium, and their order, may be quite different, or they may vanish.", "Uranium has no stable isotope, so this crystal is radioactive.", "r²SCAN puts the filled 5f levels of uranium too high and the empty ones too low, which can close a gap, and then makes its magnetic order unreliable.", "r²SCAN+rVV10 can give a metal moments that are too large, or that the real one lacks, and can choose the wrong order."], "caution": "Some of these results are doubtful; see the notes after them.", "values": {"formation_energy_eV_per_atom": -1.297, "energy_above_hull_meV_per_atom": 60, "cohesive_energy_eV_per_atom": 4.97, "band_gap_eV": 0.0, "states_at_fermi_level_per_eV_per_atom": 0.42, "unenhanced_sommerfeld_coefficient_mJ_per_K2_per_mol_of_atoms": 0.99, "density_g_per_cm3": 6.67, "volume_Å3_per_atom": 26.96, "magnetic_order": "ferromagnetic", "kind_of_order_is_decided_in_this_method": false, "net_moment_μB_per_formula_unit": 2.0, "formation_energy_with_spin_orbit_eV_per_atom": -1.256, "band_gap_with_spin_orbit_eV": 0.0, "states_at_fermi_level_with_spin_orbit_per_eV_per_atom": 0.44, "dimensions_of_bonding": 3, "is_polar": false, "nearest_neighbours_Å": {"U–S": 2.64, "Pb–S": 2.77}, "neighbours": {"Pb": "6 S at 2.77 to 3.40 Å [2 more S at 3.99 Å]", "U": "6 S at 2.64 to 2.73 Å [US₆ octahedron, angles 81 to 98°]", "S1": "2 U at 2.70 Å and 3 Pb (1 at 2.89 and 2 at 3.40 Å)", "S2": "1 U at 2.64 Å and 2 Pb at 2.77 Å", "S3": "3 U (1 at 2.72 and 2 at 2.73 Å) and 1 Pb at 3.13 Å"}, "shortest_distances_of_other_pairs_Å": {"Pb–U": 3.97}, "lowest_mixture_of_other_formulas": [{"formula": "PbU2S5", "space_group": "P2_1/c", "share_of_atoms": 0.8, "formation_energy_eV_per_atom": -1.529, "structure_is_from": "the Materials Project"}, {"formula": "PbS", "space_group": "Fm-3m", "share_of_atoms": 0.2, "formation_energy_eV_per_atom": -0.671, "structure_is_from": "the Materials Project"}], "energy_above_that_mixture_meV_per_atom": 60}, "structure": {"cell": {"a": 9.581, "b": 4.071, "c": 13.824}, "sites": [["Pb", "4c", 0.0165, 0.25, 0.1686], ["U", "4c", 0.1756, 0.25, 0.5456], ["S", "4c", 0.1613, 0.25, 0.9851], ["S", "4c", 0.3, 0.25, 0.7159], ["S", "4c", 0.4935, 0.25, 0.1054]], "relaxed_in": "r²SCAN+rVV10", "before_relaxation": {"source": "a calculated one from the Alexandria database", "space_group": "Pnma", "cell": {"a": 9.82, "b": 4.051, "c": 14.1}, "sites": [["Pb", "4c", 0.0305, 0.25, 0.1628], ["U", "4c", 0.1675, 0.25, 0.5449], ["S", "4c", 0.1699, 0.25, 0.9855], ["S", "4c", 0.2911, 0.25, 0.7112], ["S", "4c", 0.4943, 0.25, 0.1044]]}}, "notes_on_the_results": {"notes": ["Through its 6 S, Pb shares edges with 4 Pb and 3 U, and corners with 5 U. Through its 6 S, U shares edges with 3 Pb and 4 U, and corners with 5 Pb.", "The magnetic order is undecided, since the lowest states are too close to rank with confidence.", "A distortion to a lower symmetry strains the crystal by up to 0.5% and shifts atoms by up to 0.06 Å, which is averaged out in the structure that is given. Before that averaging, half of U has 6 S at 2.62 to 2.73 Å and half has 6 S (1 at 2.65, 2 at 2.71 and 3 at 2.73 Å)."]}, "run_times": {"relaxation_and_ground_state": ["The learned potential PET-OMat, first guess at the structure, which DFT may not use (20 atoms): 10 s on 4 vCPUs (AMD EPYC).", "r²SCAN+rVV10 single point (20 atoms, 20 k-points, spin-polarised): 4.6 min on 4 vCPUs (Intel Xeon).", "r²SCAN+rVV10 single point, 9 runs (spin-polarised, light settings): from 56 s (20 atoms, 72 k-points) to 5.1 min (20 atoms, 60 k-points) on 16 vCPUs, summing to 23 min.", "r²SCAN+rVV10 relaxation, 9 runs (spin-polarised): from 3.7 min (20 atoms, 180 k-points, 2 steps) to 65 min (40 atoms, 40 k-points, 12 steps) on 16 vCPUs, summing to 2.8 h.", "r²SCAN+rVV10 relaxation, 2 runs (40 atoms, spin-polarised): 32 min (24 k-points, 8 steps) and 64 min (96 k-points, 2 steps) on 32 vCPUs (Intel Xeon).", "r²SCAN+rVV10 single point, 9 runs (light settings): from 12 s (20 atoms, 60 k-points) to 89 s (40 atoms, 45 k-points, spin-polarised) on 16 vCPUs (Intel Xeon), summing to 7.2 min.", "r²SCAN+rVV10 relaxation, with its SCF unconverged, 2 runs (40 atoms, spin-polarised): 9.1 min (24 k-points) and 22 min (96 k-points) on 16 vCPUs (Intel Xeon).", "r²SCAN+rVV10 single point with band energies, 3 runs (20 atoms, 192 k-points, spin-polarised): from 4.0 min (bands at 141 k-points) to 6.8 min (bands at 36 k-points) on 16 vCPUs, summing to 16 min.", "r²SCAN+rVV10 single point with density of states (20 atoms, 36 k-points, 288-point k-mesh for the density of states, spin-polarised): 51 s on 16 vCPUs (AMD EPYC).", "r²SCAN+rVV10+SOC single point with density of states (20 atoms, 36 k-points, 288-point k-mesh for the density of states): 22 min on 16 vCPUs (Intel Xeon).", "Together these used 124 vCPU-hours."]}}